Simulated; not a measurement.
{"formula": "La2RhPt3Zn4", "space_group": "P-4m2", "property": "Bader charges", "method": {"name": "r²SCAN, with Bader's analysis of the density", "program": "our DFT code", "known_error": "In our tests on over 100 crystals, our DFT code's and VASP's mean charges of an element differed by 0.01 e in the median, and by about 0.3 e at most, in perchlorates, where our DFT code's match a calculation with all the electrons."}, "notes": ["Sites are numbered by element in the order of the structure's list, and are given only where an element's atoms differ by 0.05 e or more.", "A Bader charge is not an oxidation state: in a salt it's usually smaller, and in an alloy it also counts how the atoms share the space.", "Our own script averages the atoms' charges, and gives any maximum of the density on a bond between two like atoms of a non-metal or metalloid to those atoms.", "Electrons between the atoms, as in an electride, count as an atom's unless the density has a maximum there.", "The values leave out spin–orbit coupling."], "structure": {"cell": {"a": 4.291, "c": 10.372}, "sites": [["La", "2g", 0, 0.5, 0.2364], ["Rh", "1a", 0, 0, 0], ["Pt", "1b", 0.5, 0.5, 0], ["Pt", "2g", 0, 0.5, 0.6346], ["Zn", "1c", 0.5, 0.5, 0.5], ["Zn", "1d", 0, 0, 0.5], ["Zn", "2g", 0, 0.5, 0.875]], "relaxed_in": "r²SCAN", "starting_structure": "a calculated one from the Alexandria database"}, "values": {"mean_charges_e": {"La": 1.68, "Rh": -0.67, "Pt": -1.28, "Zn": 0.28}, "charges_of_unlike_sites_e": {"Pt1": -1.08, "Pt2": -1.38, "Zn1": 0.33, "Zn2": 0.33, "Zn3": 0.23}, "mean_basin_volumes_Å3": {"La": 21.2, "Rh": 19.6, "Pt": 24.9, "Zn": 13.5}}, "ground_state": {"method": "r²SCAN", "program": "our DFT code", "energy_above_hull_meV_per_atom": 20, "magnetic_order": "none"}, "run_times": {"this_property": ["Our DFT code, r²SCAN single point with Bader charges (10 atoms, 486 k-points): 55 s on 4 vCPUs (AMD EPYC)."]}}